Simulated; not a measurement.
{"formula": "LaAgIn2", "space_group": "Cmcm", "property": "relaxed structure and formation energy", "method": {"name": "r²SCAN", "program": "dft", "known_error": "On alloys and other crystals with few anions or none in our tests, it missed measured formation enthalpies by 0.05 eV per atom and volumes by 1.5% on average. Its competing phases and elements may have used any of our builds. Put on one zero, their energies agreed within 0.13 meV per atom in nine of ten, but about one magnetic run in fifty ended in another state."}, "notes": ["A learned potential took the relaxation's first steps, and DFT finished it. No distortion of lower symmetry was looked for, except any that an order of spins or orbitals brings, so the crystal may be unstable against one.", "The hull is built from a list of measured and predicted phases of these elements, in the same method. Most of those were relaxed by a learned potential and then loosely by DFT, which in a few left the potential's cell as it was.", "In our tests the cohesive energies of 22 transition metals missed by 0.4 eV per atom on average, and a compound carries its elements' errors in proportion.", "The states at the Fermi level are averaged over about 0.1 eV.", "A label such as In1 counts that element's sites, in the structure's order.", "The formation energy is relative to double hcp La, fcc Ag and tetragonal In."], "values": {"formation_energy_eV_per_atom": -0.502, "energy_above_hull_meV_per_atom": 16, "cohesive_energy_eV_per_atom": 3.4, "band_gap_eV": 0.0, "states_at_fermi_level_per_eV_per_atom": 0.56, "unenhanced_sommerfeld_coefficient_mJ_per_K2_per_mol_of_atoms": 1.31, "density_g_per_cm3": 7.55, "volume_Å3_per_atom": 26.19, "magnetic_order": "none", "dimensions_of_bonding": 3, "is_polar": false, "nearest_neighbours_Å": {"Ag–In": 2.71, "La–Ag": 3.41}, "neighbours": {"La": "4 Ag at 3.41 Å and 10 In at 3.50 to 3.86 Å", "Ag": "5 In (1 at 2.71, 2 at 2.83 and 2 at 2.87 Å) and 4 La at 3.41 Å", "In1": "1 Ag at 2.71 Å, 2 In at 2.78 Å and 6 La (4 at 3.50 and 2 at 3.68 Å)", "In2": "4 Ag (2 at 2.83 and 2 at 2.87 Å), 4 In at 3.18 Å and 4 La (2 at 3.61 and 2 at 3.86 Å)"}, "lowest_mixture_of_other_formulas": [{"formula": "La3Ag4In7", "space_group": "C2/m", "share_of_atoms": 0.7, "formation_energy_eV_per_atom": -0.469, "structure_is_from": "Alexandria"}, {"formula": "La2AgIn3", "space_group": "P3m1", "share_of_atoms": 0.3, "formation_energy_eV_per_atom": -0.631, "structure_is_from": "our own calculations"}], "energy_above_that_mixture_meV_per_atom": 16}, "structure": {"cell": {"a": 4.298, "b": 20.859, "c": 4.673}, "sites": [["La", "4c", 0, 0.107, 0.25], ["Ag", "4c", 0, 0.334, 0.25], ["In", "4c", 0, 0.4639, 0.25], ["In", "4c", 0, 0.7458, 0.25]], "relaxed_in": "r²SCAN", "before_relaxation": {"source": "a calculated one from the Alexandria database", "space_group": "Cmcm", "cell": {"a": 4.175, "b": 21.172, "c": 4.783}, "sites": [["La", "4c", 0, 0.1046, 0.25], ["Ag", "4c", 0, 0.3356, 0.25], ["In", "4c", 0, 0.4647, 0.25], ["In", "4c", 0, 0.7428, 0.25]]}}, "notes_on_the_results": {"notes": ["Another structure of this formula, one from Alexandria in space group Cmcm too but with its atoms arranged differently, lies 10 meV per atom below the crystal. That structure has a formation energy of −0.512 eV per atom and 25.2 Å³ per atom, and is listed with 8 atoms in its primitive cell. On its own mesh of k-points, that structure's gap is zero in r²SCAN.", "No lower state came from starting with parallel or opposed spins."]}, "run_times": {"relaxation_and_ground_state": ["The learned potential PET-MAD, first guess at the structure, which DFT may not use (8 atoms): 11 s on 4 vCPUs (AMD EPYC).", "r²SCAN single point, 8 runs (8 atoms): from 14 s (288 k-points, light settings) to 42 s (432 k-points) on 4 vCPUs (Intel Xeon), summing to 3.7 min.", "r²SCAN single point, 4 runs (16 atoms, spin-polarised, light settings): from 19 s (80 k-points) to 53 s (144 k-points) on 16 vCPUs (Intel Xeon), summing to 2.0 min.", "r²SCAN relaxation (8 atoms, 216 k-points, 7 steps): 15 s on 16 vCPUs (Intel Xeon).", "r²SCAN single point with band energies (8 atoms, 280 k-points, bands at 214 k-points): 22 s on 16 vCPUs (Intel Xeon).", "Together these used 58 vCPU-minutes."]}}